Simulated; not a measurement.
{"material": "amorphous SiSnO₄ on Ge", "family": "amorphous insulators on silicon, germanium and other cubic channels", "design": {"channel": "Ge", "host": "Si", "guest": "Sn", "share": 0.5, "nitrogen": 0}, "what": "one cell of amorphous SiSnO₄", "formula": "Sn19O76Si19", "method": "Quenched from the melt with the learned potential PET-MAD, which also gave the vibrations, and relaxed with its cell in r²SCAN (our DFT code). The gap with vibrations is from one snapshot, so its difference from the gap at rest is noisy. A gap is at Γ. It passes over one filled level for every 20 anions, and up to as many empty ones that are spread over fewer than ten atoms. The optical permittivity is from r²SCAN in VASP.", "check_against_measurements": {"summary": "This method failed its check, against internal photoemission from one group on 12 channels and photoemission from seven groups on silicon. Between channels, a change in the insulator's conduction edge over the channel's valence edge was 0.68 eV off (root mean square), where 0.5 was allowed and predicting no change gives 0.70. A change of insulator was 0.69 eV off for electrons, against 0.64, and 0.87 for holes, against 0.92. Without silica, both were about twice as far off as predicting no change. Against internal photoemission, the conduction edges of insulators other than silica lay 0.5 eV too low on silicon, on average, and 0.5 eV too high on germanium. Barriers for holes were 0.7 eV too high on average, and Al₂O₃'s and HfO₂'s on silicon 0.9 to 2.3 eV too high. Nine of the alloy channels weren't compared, SiGe among them. The channel's gap, which the barrier for electrons subtracts, is unchecked, as are the density, the permittivity and the bonds.", "properties": {}}, "caveats": ["By our own rule, a cell is partly crystallised if its cations' strongest Bragg peak is over half a perfect crystal's. Glassy ones have 0.15 to 0.4 of it, and some lie between.", "The hybrid's gaps of these glasses can miss those of real films by about 2 eV either way. Silica's is 9.9 eV against a measured 8.9 (Afanas'ev and Stesmans, 2000)."], "quench_ps": 13.8, "partly_crystallised": false, "density_g_cm3": 3.608, "optical_permittivity_zz": 2.623, "gap_ev": {"r2scan": 2.569, "hse06": 3.656, "dielectric_dependent_pbe0": 5.678, "dielectric_dependent_pbe0_with_vibrations": 5.486}, "cations": {"Si": {"anions_around": 4.0, "median_bond_angstrom": 1.624}, "Sn": {"anions_around": 4.947, "median_bond_angstrom": 1.986}}, "largest_force_left_ev_angstrom": 0.391, "structure_from_learned_potential": {"lattice_angstrom": [[12.389, 0.0, 0.0], [0.0, 12.389, 0.0], [0.0, 0.0, 12.389]], "sites_fractional": [["O", 0.5314, 0.934, 0.8272], ["O", 0.5668, 0.7809, 0.2015], ["O", 0.8914, 0.9727, 0.591], ["O", 0.3663, 0.1109, 0.5656], ["Sn", 0.2282, 0.5561, 0.2033], ["Sn", 0.0833, 0.2631, 0.0098], ["Si", 0.8967, 0.9543, 0.7198], ["Sn", 0.9615, 0.6547, 0.2591], ["O", 0.2692, 0.9195, 0.5377], ["O", 0.7894, 0.8931, 0.7611], ["O", 0.7266, 0.1972, 0.3794], ["Sn", 0.7146, 0.7756, 0.1332], ["O", 0.3022, 0.5584, 0.5562], ["O", 0.7253, 0.1483, 0.8518], ["O", 0.7441, 0.9287, 0.1647], ["Sn", 0.7571, 0.7783, 0.8643], ["Si", 0.4611, 0.5277, 0.8718], ["O", 0.4472, 0.382, 0.4037], ["O", 0.9435, 0.3718, 0.5347], ["Si", 0.2941, 0.9668, 0.2855], ["O", 0.5247, 0.5813, 0.2775], ["Si", 0.1681, 0.8838, 0.4638], ["O", 0.6232, 0.7488, 0.7504], ["Si", 0.5372, 0.9001, 0.9539], ["O", 0.2411, 0.7776, 0.0164], ["O", 0.4318, 0.8368, 0.9993], ["Si", 0.3773, 0.991, 0.5138], ["O", 0.7557, 0.5684, 0.6383], ["O", 0.9389, 0.4969, 0.257], ["O", 0.0584, 0.361, 0.8872], ["O", 0.4788, 0.9352, 0.5757], ["O", 0.3735, 0.623, 0.8607], ["O", 0.9121, 0.2259, 0.9188], ["Si", 0.9232, 0.2543, 0.5933], ["O", 0.5396, 0.5126, 0.7696], ["O", 0.6429, 0.3487, 0.4969], ["O", 0.0933, 0.108, 0.0167], ["O", 0.8977, 0.0523, 0.3898], ["O", 0.8505, 0.0247, 0.9758], ["Sn", 0.4147, 0.633, 0.4782], ["Sn", 0.2702, 0.7418, 0.8633], ["Sn", 0.8517, 0.1672, 0.2854], ["O", 0.9933, 0.7151, 0.6238], ["O", 0.6337, 0.8117, 0.9729], ["O", 0.8354, 0.7963, 0.0041], ["O", 0.3815, 0.9979, 0.3791], ["O", 0.7417, 0.609, 0.8719], ["O", 0.5825, 0.2465, 0.0322], ["Sn", 0.5834, 0.1388, 0.9175], ["O", 0.0685, 0.9633, 0.483], ["Sn", 0.306, 0.4072, 0.0133], ["Si", 0.9432, 0.3263, 0.8355], ["O", 0.4378, 0.7452, 0.3708], ["O", 0.9079, 0.0707, 0.7769], ["O", 0.488, 0.7078, 0.6034], ["O", 0.2256, 0.0711, 0.2411], ["O", 0.3373, 0.9053, 0.1773], ["Sn", 0.6883, 0.53, 0.0019], ["Si", 0.0349, 0.4497, 0.5851], ["O", 0.1188, 0.6631, 0.2367], ["Sn", 0.4882, 0.8407, 0.7038], ["Sn", 0.4825, 0.1823, 0.6446], ["O", 0.9952, 0.156, 0.5475], ["Si", 0.6759, 0.2955, 0.1115], ["O", 0.2044, 0.887, 0.3381], ["O", 0.7973, 0.2285, 0.5824], ["O", 0.1296, 0.7124, 0.7979], ["Sn", 0.8575, 0.5515, 0.7587], ["O", 0.9994, 0.5041, 0.6962], ["O", 0.9599, 0.287, 0.3104], ["O", 0.9419, 0.0763, 0.1822], ["Sn", 0.0965, 0.0366, 0.1564], ["Si", 0.0179, 0.7532, 0.7473], ["O", 0.7643, 0.2125, 0.1563], ["O", 0.9475, 0.7019, 0.4118], ["Si", 0.6954, 0.2264, 0.5002], ["O", 0.0035, 0.8823, 0.7523], ["O", 0.0458, 0.3593, 0.1293], ["O", 0.7388, 0.3887, 0.0418], ["O", 0.3094, 0.554, 0.3458], ["Si", 0.4807, 0.7023, 0.2527], ["Si", 0.9607, 0.0371, 0.4999], ["Sn", 0.6057, 0.6091, 0.6653], ["Si", 0.0142, 0.3892, 0.2522], ["Si", 0.0341, 0.6882, 0.5047], ["Si", 0.5226, 0.3938, 0.5121], ["O", 0.6071, 0.1471, 0.5553], ["O", 0.537, 0.5266, 0.5272], ["O", 0.8496, 0.4172, 0.8413], ["O", 0.4828, 0.1719, 0.8005], ["Si", 0.3442, 0.8069, 0.0918], ["O", 0.2426, 0.2685, 0.0171], ["O", 0.3964, 0.4139, 0.8877], ["Sn", 0.4863, 0.4307, 0.2583], ["O", 0.7183, 0.617, 0.1259], ["O", 0.2142, 0.5324, 0.0473], ["O", 0.5517, 0.0158, 0.0118], ["O", 0.3562, 0.4321, 0.168], ["O", 0.1436, 0.7571, 0.4875], ["Si", 0.8469, 0.1129, 0.8851], ["O", 0.1495, 0.3864, 0.5665], ["O", 0.958, 0.2775, 0.7166], ["O", 0.0664, 0.5558, 0.5013], ["O", 0.6103, 0.3538, 0.2107], ["Sn", 0.2123, 0.4766, 0.4514], ["O", 0.8668, 0.7655, 0.2081], ["O", 0.5312, 0.5431, 0.9829], ["Sn", 0.8871, 0.9296, 0.0977], ["O", 0.9128, 0.697, 0.808], ["O", 0.4607, 0.3363, 0.6102], ["O", 0.138, 0.4313, 0.3048], ["O", 0.3378, 0.8309, 0.7552], ["O", 0.0429, 0.8947, 0.1157], ["O", 0.3732, 0.6976, 0.1671]]}, "structure_after_r2scan": {"lattice_angstrom": [[12.123, 0.407, -0.179], [0.407, 12.576, -0.246], [-0.179, -0.246, 12.112]], "sites_fractional": [["O", 0.5219, 0.9303, 0.8199], ["O", 0.5918, 0.7608, 0.2227], ["O", 0.8826, 0.9838, 0.5909], ["O", 0.3653, 0.102, 0.5694], ["Sn", 0.1885, 0.5177, 0.1831], ["Sn", 0.1242, 0.2653, 0.004], ["Si", 0.8853, 0.9617, 0.7218], ["Sn", 0.926, 0.6394, 0.2392], ["O", 0.2839, 0.9016, 0.5395], ["O", 0.781, 0.9003, 0.7607], ["O", 0.7145, 0.1509, 0.3791], ["Sn", 0.7207, 0.7871, 0.1344], ["O", 0.3119, 0.5851, 0.5386], ["O", 0.6972, 0.1545, 0.8614], ["O", 0.7323, 0.9427, 0.159], ["Sn", 0.7634, 0.7839, 0.8624], ["Si", 0.4936, 0.5276, 0.883], ["O", 0.4035, 0.395, 0.4127], ["O", 0.9704, 0.3731, 0.548], ["Si", 0.282, 0.9652, 0.2882], ["O", 0.5085, 0.5891, 0.3099], ["Si", 0.1672, 0.8826, 0.4728], ["O", 0.644, 0.7401, 0.7437], ["Si", 0.5289, 0.9067, 0.9502], ["O", 0.2419, 0.7686, 0.0024], ["O", 0.4256, 0.8449, 0.9922], ["Si", 0.3813, 0.9817, 0.5142], ["O", 0.7779, 0.5416, 0.6458], ["O", 0.9232, 0.4809, 0.2451], ["O", 0.0548, 0.3253, 0.8729], ["O", 0.4938, 0.9306, 0.5718], ["O", 0.3637, 0.5811, 0.8887], ["O", 0.8824, 0.2313, 0.9321], ["Si", 0.9132, 0.2737, 0.6008], ["O", 0.5462, 0.5258, 0.7641], ["O", 0.6012, 0.3169, 0.4613], ["O", 0.1152, 0.1153, 0.0142], ["O", 0.9297, 0.069, 0.3981], ["O", 0.8374, 0.0285, 0.9776], ["Sn", 0.4304, 0.6429, 0.4647], ["Sn", 0.2826, 0.7204, 0.8519], ["Sn", 0.8496, 0.1685, 0.2951], ["O", 0.9801, 0.7214, 0.6139], ["O", 0.6339, 0.82, 0.9734], ["O", 0.8425, 0.7997, 0.0065], ["O", 0.3779, 0.9918, 0.3791], ["O", 0.7606, 0.6187, 0.8764], ["O", 0.5573, 0.2481, 0.0649], ["Sn", 0.5585, 0.1517, 0.9357], ["O", 0.0814, 0.9723, 0.5229], ["Sn", 0.3245, 0.4199, 0.9776], ["Si", 0.9232, 0.3225, 0.8575], ["O", 0.4205, 0.7637, 0.3642], ["O", 0.8886, 0.0785, 0.7818], ["O", 0.5347, 0.7092, 0.5709], ["O", 0.2164, 0.0743, 0.2464], ["O", 0.3194, 0.8999, 0.175], ["Sn", 0.73, 0.5283, 0.0026], ["Si", 0.0616, 0.4538, 0.5914], ["O", 0.0801, 0.6371, 0.1919], ["Sn", 0.5083, 0.8309, 0.6919], ["Sn", 0.4788, 0.1781, 0.6515], ["O", 0.9882, 0.1635, 0.5868], ["Si", 0.6574, 0.3093, 0.1279], ["O", 0.1892, 0.8989, 0.3436], ["O", 0.7934, 0.263, 0.5451], ["O", 0.1415, 0.7163, 0.7723], ["Sn", 0.882, 0.5514, 0.7736], ["O", 0.0273, 0.504, 0.711], ["O", 0.9607, 0.2805, 0.312], ["O", 0.9335, 0.0787, 0.1812], ["Sn", 0.091, 0.0426, 0.148], ["Si", 0.0184, 0.7594, 0.7382], ["O", 0.7565, 0.2339, 0.1751], ["O", 0.9373, 0.6757, 0.4009], ["Si", 0.6833, 0.2134, 0.4915], ["O", 0.9976, 0.8869, 0.7541], ["O", 0.062, 0.3477, 0.1317], ["O", 0.7095, 0.3843, 0.0393], ["O", 0.2931, 0.55, 0.3135], ["Si", 0.4821, 0.711, 0.2551], ["Si", 0.9681, 0.0488, 0.5217], ["Sn", 0.6257, 0.5971, 0.6566], ["Si", 0.0091, 0.3778, 0.2536], ["Si", 0.0286, 0.6848, 0.4954], ["Si", 0.5007, 0.3857, 0.5157], ["O", 0.6212, 0.1474, 0.5812], ["O", 0.5375, 0.5089, 0.5328], ["O", 0.8679, 0.4427, 0.8929], ["O", 0.458, 0.1736, 0.8082], ["Si", 0.3427, 0.8057, 0.0826], ["O", 0.2789, 0.2752, 0.9712], ["O", 0.467, 0.4052, 0.9095], ["Sn", 0.4547, 0.446, 0.266], ["O", 0.7758, 0.6226, 0.1269], ["O", 0.1871, 0.5001, 0.0185], ["O", 0.5315, 0.0222, 0.0114], ["O", 0.3464, 0.4257, 0.1464], ["O", 0.1296, 0.7613, 0.478], ["Si", 0.8252, 0.1202, 0.8933], ["O", 0.1836, 0.396, 0.5677], ["O", 0.892, 0.31, 0.7286], ["O", 0.0795, 0.5577, 0.5082], ["O", 0.5969, 0.3837, 0.2269], ["Sn", 0.2334, 0.4788, 0.4449], ["O", 0.867, 0.7862, 0.2221], ["O", 0.57, 0.575, 0.982], ["Sn", 0.8823, 0.9348, 0.1005], ["O", 0.9244, 0.7033, 0.8082], ["O", 0.451, 0.3309, 0.6181], ["O", 0.1305, 0.4224, 0.3103], ["O", 0.3766, 0.7634, 0.74], ["O", 0.0451, 0.9039, 0.0993], ["O", 0.3961, 0.7027, 0.1493]]}, "run_times": ["r²SCAN and HSE06 on the channel's crystal in our DFT code (8 atoms): 44 s on 16 vCPUs (Intel Xeon).", "melt, quench and vibrations of the glass with PET-MAD, 6 runs (114 atoms): 2,376 to 2,597 s each on 4 vCPUs (AMD EPYC).", "r²SCAN relaxation of the glass in our DFT code, 6 runs (114 atoms): 171 to 1,532 s each on 16 vCPUs (AMD EPYC, Intel Xeon).", "levels of the glass in our DFT code, once with HSE06 and twice with dielectric-dependent PBE0, 6 runs (114 atoms): 334 to 746 s each on 16 vCPUs (AMD EPYC, Intel Xeon).", "melt and quench of the insulator on the channel with PET-MAD, 10 runs (242 atoms): 698 to 1,727 s each on 16 vCPUs (AMD EPYC, Intel Xeon).", "r²SCAN relaxation of the stack in our DFT code, 10 runs (242 atoms): 333 to 1,221 s each on 16 vCPUs (AMD EPYC, Intel Xeon)."]}